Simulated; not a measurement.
{"material": "amorphous Al₂Ba₂O₅ on 4H-SiC", "family": "amorphous insulators on GaN and silicon carbide", "design": {"channel": "4H-SiC", "host": "Al", "guest": "Ba", "share": 0.5, "nitrogen": 0}, "what": "one periodic stack of amorphous Al₂Ba₂O₅ and 4H-SiC(0001), with two interfaces", "formula": "Al22Ba22C120H24O67Si120", "method": "Quenched from the melt with the learned potential PET-MAD, and partly relaxed in r²SCAN with the channel's inner planes held. The barriers use this stack's line-up, HSE06 edges for the channel, and dielectric-dependent PBE0 edges for the vibrating glass. The channel is two mirrored halves, whose backs are capped with hydrogen and face each other across a gap.", "check_against_measurements": {"summary": "Barriers for holes were compared with 18 photoemission values from three groups, mostly of simple oxides on GaN. A change of insulator within one group's values was 0.63 eV off, against 1.03 eV for predicting no change, but among the metal oxides alone it was hardly better than predicting no change. Barriers for electrons failed the same check (1.6 eV off, no better than no change), and oxynitrides, the interface's own dipole and the other properties are unchecked.", "properties": {"barrier for holes": {"bar": "missed, with an error in a change of 0.63 eV, where 0.5 was allowed and predicting no change gives 1.03", "least_change_taken_as_resolved": "0.65 eV"}}, "failed": {"barrier for electrons": "an error in a change of 1.63 eV, against a bar of 0.50 and 1.60 for predicting no change"}}, "known_limit": "Against 12 measured cases on GaN and SiC, ten of this method's conduction edges were within about 0.8 eV, as often high as low. MgO's was about 3 eV too low, and that of an oxide of Al and Ti 1.5 eV too high. So a change in the barrier for electrons between insulators was no better than predicting none.", "caveats": ["By our own rule, a cell is partly crystallised if its cations' strongest Bragg peak is over half a perfect crystal's. Glassy ones have 0.15 to 0.4 of it, and some lie between.", "The hybrid's gaps of these glasses can miss those of real films by about 2 eV either way. Silica's is 9.9 eV against a measured 8.9 (Afanas'ev and Stesmans, 2000), and MgO's barriers on GaN are 2.3 eV for holes and 0.1 for electrons, against a measured 1.2 and 2.8 (Supardan and colleagues, 2019)."], "against_photoemission": "This very pair wasn't compared. In the check's Al₂O₃ on 4H-SiC, the insulator's conduction edge over the channel's valence edge is 0.82 eV below one group's measured value, and the barrier for holes is 0.71 eV above one group's measured value. In the check's Al₂Hf₂O₇ on 4H-SiC, the insulator's conduction edge over the channel's valence edge is 0.24 eV below one group's measured value, and the barrier for holes is 1.01 eV above one group's measured value. This design may miss by another amount.", "quench_ps": 13.8, "partly_crystallised": false, "strongest_bragg_peak_of_the_cations": 0.224, "barriers_ev": {"electrons": 1.564, "holes": 0.854}, "r2scan_gap_at_one_k_point_ev": 1.619, "largest_force_left_ev_angstrom": 0.097, "structure_from_learned_potential": {"lattice_angstrom": [[9.228, 5.328, 0.0], [-9.228, 5.328, 0.0], [0.0, 0.0, 49.411]], "sites_fractional": [["Si", 0.0039, 0.5086, 0.5561], ["Si", 0.1663, 0.8322, 0.5553], ["Si", 0.001, 0.0016, 0.5548], ["Si", 0.1673, 0.3351, 0.5477], ["Si", 0.3308, 0.6684, 0.5565], ["Si", 0.3353, 0.1697, 0.5542], ["Si", 0.5059, 0.5033, 0.5549], ["Si", 0.667, 0.8342, 0.5553], ["Si", 0.4999, 0.0052, 0.5553], ["Si", 0.6697, 0.3362, 0.5535], ["Si", 0.8355, 0.6691, 0.5546], ["Si", 0.8327, 0.1617, 0.5572], ["C", 0.1687, 0.668, 0.5416], ["C", 0.3323, 0.0016, 0.542], ["C", 0.1683, 0.1685, 0.5415], ["C", 0.3363, 0.5031, 0.543], ["C", 0.499, 0.8349, 0.5436], ["C", 0.5013, 0.3358, 0.5415], ["C", 0.6681, 0.6688, 0.5414], ["C", 0.8338, 0.0001, 0.5422], ["C", 0.6707, 0.168, 0.5423], ["C", 0.8364, 0.5027, 0.542], ["C", 0.0017, 0.8358, 0.5423], ["C", 0.9986, 0.3346, 0.5439], ["Si", 0.1671, 0.6674, 0.5038], ["Si", 0.3332, 0.9999, 0.5039], ["Si", 0.1669, 0.1662, 0.5028], ["Si", 0.3345, 0.5014, 0.5033], ["Si", 0.4994, 0.8338, 0.5045], ["Si", 0.5006, 0.3339, 0.5035], ["Si", 0.6673, 0.6672, 0.5036], ["Si", 0.8326, 0.9994, 0.504], ["Si", 0.6674, 0.1663, 0.504], ["Si", 0.8341, 0.501, 0.5038], ["Si", 0.9999, 0.8334, 0.504], ["Si", 0.9986, 0.3333, 0.5037], ["C", 0.1667, 0.5, 0.491], ["C", 0.3333, 0.8333, 0.491], ["C", 0.1667, 1.0, 0.491], ["C", 0.3333, 0.3333, 0.491], ["C", 0.5, 0.6667, 0.491], ["C", 0.5, 0.1667, 0.491], ["C", 0.6667, 0.5, 0.491], ["C", 0.8333, 0.8333, 0.491], ["C", 0.6667, 1.0, 0.491], ["C", 0.8333, 0.3333, 0.491], ["C", 0.0, 0.6667, 0.491], ["C", 0.0, 0.1667, 0.491], ["Si", 0.1667, 0.5, 0.4527], ["Si", 0.3333, 0.8333, 0.4527], ["Si", 0.1667, 1.0, 0.4527], ["Si", 0.3333, 0.3333, 0.4527], ["Si", 0.5, 0.6667, 0.4527], ["Si", 0.5, 0.1667, 0.4527], ["Si", 0.6667, 0.5, 0.4527], ["Si", 0.8333, 0.8333, 0.4527], ["Si", 0.6667, 1.0, 0.4527], ["Si", 0.8333, 0.3333, 0.4527], ["Si", 0.0, 0.6667, 0.4527], ["Si", 0.0, 0.1667, 0.4527], ["C", 0.1667, 0.6667, 0.4399], ["C", 0.3333, 0.0, 0.4399], ["C", 0.1667, 0.1667, 0.4399], ["C", 0.3333, 0.5, 0.4399], ["C", 0.5, 0.8333, 0.4399], ["C", 0.5, 0.3333, 0.4399], ["C", 0.6667, 0.6667, 0.4399], ["C", 0.8333, 0.0, 0.4399], ["C", 0.6667, 0.1667, 0.4399], ["C", 0.8333, 0.5, 0.4399], ["C", 0.0, 0.8333, 0.4399], ["C", 0.0, 0.3333, 0.4399], ["Si", 0.1667, 0.6667, 0.4017], ["Si", 0.3333, 0.0, 0.4017], ["Si", 0.1667, 0.1667, 0.4017], ["Si", 0.3333, 0.5, 0.4017], ["Si", 0.5, 0.8333, 0.4017], ["Si", 0.5, 0.3333, 0.4017], ["Si", 0.6667, 0.6667, 0.4017], ["Si", 0.8333, 0.0, 0.4017], ["Si", 0.6667, 0.1667, 0.4017], ["Si", 0.8333, 0.5, 0.4017], ["Si", 0.0, 0.8333, 0.4017], ["Si", 0.0, 0.3333, 0.4017], ["C", 1.0, 0.5, 0.3891], ["C", 0.1667, 0.8333, 0.3891], ["C", 0.0, 0.0, 0.3891], ["C", 0.1667, 0.3333, 0.3891], ["C", 0.3333, 0.6667, 0.3891], ["C", 0.3333, 0.1667, 0.3891], ["C", 0.5, 0.5, 0.3891], ["C", 0.6667, 0.8333, 0.3891], ["C", 0.5, 1.0, 0.3891], ["C", 0.6667, 0.3333, 0.3891], ["C", 0.8333, 0.6667, 0.3891], ["C", 0.8333, 0.1667, 0.3891], ["Si", 1.0, 0.5, 0.3508], ["Si", 0.1667, 0.8333, 0.3508], ["Si", 0.0, 0.0, 0.3508], ["Si", 0.1667, 0.3333, 0.3508], ["Si", 0.3333, 0.6667, 0.3508], ["Si", 0.3333, 0.1667, 0.3508], ["Si", 0.5, 0.5, 0.3508], ["Si", 0.6667, 0.8333, 0.3508], ["Si", 0.5, 1.0, 0.3508], ["Si", 0.6667, 0.3333, 0.3508], ["Si", 0.8333, 0.6667, 0.3508], ["Si", 0.8333, 0.1667, 0.3508], ["C", 0.1667, 0.6667, 0.338], ["C", 0.3333, 0.0, 0.338], ["C", 0.1667, 0.1667, 0.338], ["C", 0.3333, 0.5, 0.338], ["C", 0.5, 0.8333, 0.338], ["C", 0.5, 0.3333, 0.338], ["C", 0.6667, 0.6667, 0.338], ["C", 0.8333, 0.0, 0.338], ["C", 0.6667, 0.1667, 0.338], ["C", 0.8333, 0.5, 0.338], ["C", 0.0, 0.8333, 0.338], ["C", 0.0, 0.3333, 0.338], ["H", 0.1667, 0.6667, 0.3164], ["H", 0.3333, 0.0, 0.3164], ["H", 0.1667, 0.1667, 0.3164], ["H", 0.3333, 0.5, 0.3164], ["H", 0.5, 0.8333, 0.3164], ["H", 0.5, 0.3333, 0.3164], ["H", 0.6667, 0.6667, 0.3164], ["H", 0.8333, 0.0, 0.3164], ["H", 0.6667, 0.1667, 0.3164], ["H", 0.8333, 0.5, 0.3164], ["H", 0.0, 0.8333, 0.3164], ["H", 0.0, 0.3333, 0.3164], ["Si", 0.0002, 0.5031, 0.0074], ["Si", 0.1642, 0.8366, 0.9996], ["Si", 0.9992, 0.001, 0.9997], ["Si", 0.1679, 0.3339, 0.0001], ["Si", 0.3369, 0.6658, 0.9994], ["Si", 0.3342, 0.1665, 0.0002], ["Si", 0.4948, 0.4964, 0.9983], ["Si", 0.6606, 0.8365, 0.9984], ["Si", 0.4967, 0.0003, 0.9998], ["Si", 0.6663, 0.3375, 0.0009], ["Si", 0.8361, 0.6731, 0.9995], ["Si", 0.8274, 0.172, 0.9972], ["C", 0.169, 0.6696, 0.0118], ["C", 0.3312, 0.0002, 0.0128], ["C", 0.1671, 0.1673, 0.0126], ["C", 0.3324, 0.4995, 0.0131], ["C", 0.4971, 0.8346, 0.013], ["C", 0.4989, 0.3342, 0.0128], ["C", 0.6638, 0.6671, 0.0106], ["C", 0.8313, 0.0051, 0.0106], ["C", 0.6649, 0.1687, 0.0124], ["C", 0.8339, 0.5046, 0.0133], ["C", 0.9993, 0.8357, 0.0136], ["C", 0.9981, 0.3335, 0.0116], ["Si", 0.1681, 0.6681, 0.0514], ["Si", 0.3329, 0.0005, 0.051], ["Si", 0.1673, 0.1665, 0.0509], ["Si", 0.3341, 0.5, 0.0509], ["Si", 0.4999, 0.8335, 0.0508], ["Si", 0.4992, 0.3333, 0.051], ["Si", 0.6658, 0.667, 0.05], ["Si", 0.8323, 0.0008, 0.05], ["Si", 0.6662, 0.1662, 0.0507], ["Si", 0.8329, 0.5011, 0.0519], ["Si", 0.9998, 0.8343, 0.0511], ["Si", 0.9993, 0.332, 0.0513], ["C", 0.1667, 0.5, 0.0636], ["C", 0.3333, 0.8333, 0.0636], ["C", 0.1667, 1.0, 0.0636], ["C", 0.3333, 0.3333, 0.0636], ["C", 0.5, 0.6667, 0.0636], ["C", 0.5, 0.1667, 0.0636], ["C", 0.6667, 0.5, 0.0636], ["C", 0.8333, 0.8333, 0.0636], ["C", 0.6667, 1.0, 0.0636], ["C", 0.8333, 0.3333, 0.0636], ["C", 0.0, 0.6667, 0.0636], ["C", 0.0, 0.1667, 0.0636], ["Si", 0.1667, 0.5, 0.1019], ["Si", 0.3333, 0.8333, 0.1019], ["Si", 0.1667, 1.0, 0.1019], ["Si", 0.3333, 0.3333, 0.1019], ["Si", 0.5, 0.6667, 0.1019], ["Si", 0.5, 0.1667, 0.1019], ["Si", 0.6667, 0.5, 0.1019], ["Si", 0.8333, 0.8333, 0.1019], ["Si", 0.6667, 1.0, 0.1019], ["Si", 0.8333, 0.3333, 0.1019], ["Si", 0.0, 0.6667, 0.1019], ["Si", 0.0, 0.1667, 0.1019], ["C", 0.1667, 0.6667, 0.1147], ["C", 0.3333, 0.0, 0.1147], ["C", 0.1667, 0.1667, 0.1147], ["C", 0.3333, 0.5, 0.1147], ["C", 0.5, 0.8333, 0.1147], ["C", 0.5, 0.3333, 0.1147], ["C", 0.6667, 0.6667, 0.1147], ["C", 0.8333, 0.0, 0.1147], ["C", 0.6667, 0.1667, 0.1147], ["C", 0.8333, 0.5, 0.1147], ["C", 0.0, 0.8333, 0.1147], ["C", 0.0, 0.3333, 0.1147], ["Si", 0.1667, 0.6667, 0.1529], ["Si", 0.3333, 0.0, 0.1529], ["Si", 0.1667, 0.1667, 0.1529], ["Si", 0.3333, 0.5, 0.1529], ["Si", 0.5, 0.8333, 0.1529], ["Si", 0.5, 0.3333, 0.1529], ["Si", 0.6667, 0.6667, 0.1529], ["Si", 0.8333, 0.0, 0.1529], ["Si", 0.6667, 0.1667, 0.1529], ["Si", 0.8333, 0.5, 0.1529], ["Si", 0.0, 0.8333, 0.1529], ["Si", 0.0, 0.3333, 0.1529], ["C", 1.0, 0.5, 0.1655], ["C", 0.1667, 0.8333, 0.1655], ["C", 0.0, 0.0, 0.1655], ["C", 0.1667, 0.3333, 0.1655], ["C", 0.3333, 0.6667, 0.1655], ["C", 0.3333, 0.1667, 0.1655], ["C", 0.5, 0.5, 0.1655], ["C", 0.6667, 0.8333, 0.1655], ["C", 0.5, 1.0, 0.1655], ["C", 0.6667, 0.3333, 0.1655], ["C", 0.8333, 0.6667, 0.1655], ["C", 0.8333, 0.1667, 0.1655], ["Si", 1.0, 0.5, 0.2038], ["Si", 0.1667, 0.8333, 0.2038], ["Si", 0.0, 0.0, 0.2038], ["Si", 0.1667, 0.3333, 0.2038], ["Si", 0.3333, 0.6667, 0.2038], ["Si", 0.3333, 0.1667, 0.2038], ["Si", 0.5, 0.5, 0.2038], ["Si", 0.6667, 0.8333, 0.2038], ["Si", 0.5, 1.0, 0.2038], ["Si", 0.6667, 0.3333, 0.2038], ["Si", 0.8333, 0.6667, 0.2038], ["Si", 0.8333, 0.1667, 0.2038], ["C", 0.1667, 0.6667, 0.2166], ["C", 0.3333, 0.0, 0.2166], ["C", 0.1667, 0.1667, 0.2166], ["C", 0.3333, 0.5, 0.2166], ["C", 0.5, 0.8333, 0.2166], ["C", 0.5, 0.3333, 0.2166], ["C", 0.6667, 0.6667, 0.2166], ["C", 0.8333, 0.0, 0.2166], ["C", 0.6667, 0.1667, 0.2166], ["C", 0.8333, 0.5, 0.2166], ["C", 0.0, 0.8333, 0.2166], ["C", 0.0, 0.3333, 0.2166], ["H", 0.1667, 0.6667, 0.2382], ["H", 0.3333, 0.0, 0.2382], ["H", 0.1667, 0.1667, 0.2382], ["H", 0.3333, 0.5, 0.2382], ["H", 0.5, 0.8333, 0.2382], ["H", 0.5, 0.3333, 0.2382], ["H", 0.6667, 0.6667, 0.2382], ["H", 0.8333, 0.0, 0.2382], ["H", 0.6667, 0.1667, 0.2382], ["H", 0.8333, 0.5, 0.2382], ["H", 0.0, 0.8333, 0.2382], ["H", 0.0, 0.3333, 0.2382], ["Ba", 0.1762, 0.9931, 0.6286], ["Al", 0.4107, 0.5161, 0.8266], ["O", 0.3087, 0.9807, 0.9189], ["O", 0.6572, 0.3307, 0.5864], ["Ba", 0.5912, 0.3265, 0.8341], ["Ba", 0.5486, 0.7778, 0.8692], ["O", 0.5071, 0.1939, 0.6359], ["O", 0.1556, 0.837, 0.967], ["Ba", 0.8107, 0.4586, 0.6271], ["Ba", 0.1433, 0.6387, 0.8332], ["O", 0.1406, 0.1173, 0.8292], ["O", 0.6709, 0.6496, 0.6366], ["Ba", 0.7429, 0.1836, 0.6989], ["O", 0.1088, 0.5255, 0.6365], ["Al", 0.7397, 0.868, 0.7415], ["O", 0.6484, 0.3307, 0.7244], ["O", 0.2718, 0.8266, 0.8675], ["Al", 0.5779, 0.1584, 0.8902], ["Al", 0.0092, 0.8404, 0.9509], ["O", 0.5868, 0.7362, 0.7228], ["O", 0.8784, 0.7484, 0.6793], ["O", 0.1525, 0.9682, 0.7018], ["O", 0.2138, 0.406, 0.8288], ["Al", 0.9445, 0.0938, 0.6111], ["O", 0.4112, 0.3885, 0.8026], ["O", 0.2706, 0.3045, 0.917], ["Ba", 0.5921, 0.4883, 0.6978], ["O", 0.4585, 0.1896, 0.8719], ["O", 0.1024, 0.3557, 0.6824], ["O", 0.6394, 0.8422, 0.966], ["O", 0.0842, 0.25, 0.6272], ["Al", 0.7877, 0.8093, 0.6568], ["O", 0.0316, 0.5606, 0.7747], ["Al", 0.7507, 0.2913, 0.9446], ["O", 0.3112, 0.8131, 0.7579], ["O", 0.8, 0.0549, 0.737], ["Ba", 0.4004, 0.567, 0.7622], ["O", 0.3384, 0.39, 0.7173], ["O", 0.558, 0.5499, 0.8484], ["O", 0.5186, 0.5214, 0.5879], ["Al", 0.8666, 0.4386, 0.8852], ["O", 0.2687, 0.8121, 0.6336], ["Al", 0.9853, 0.8133, 0.7095], ["O", 0.5854, 0.2061, 0.9259], ["Ba", 0.0891, 0.1484, 0.7245], ["O", 0.4893, 0.0054, 0.9671], ["Ba", 0.6871, 0.5595, 0.9237], ["Ba", 0.9506, 0.2152, 0.8514], ["Al", 0.759, 0.6524, 0.8495], ["O", 0.3815, 0.617, 0.6805], ["O", 0.8244, 0.1979, 0.9639], ["O", 0.4716, 0.47, 0.9654], ["Ba", 0.15, 0.4791, 0.9222], ["O", 0.6789, 0.8028, 0.7744], ["O", 0.0327, 0.4689, 0.8734], ["Al", 0.4843, 0.7475, 0.942], ["O", 0.8056, 0.8344, 0.8547], ["O", 0.6013, 0.7337, 0.9187], ["Al", 0.6792, 0.6767, 0.6019], ["O", 0.824, 0.6664, 0.5876], ["O", 0.7462, 0.2611, 0.874], ["O", 0.8246, 0.6325, 0.8176], ["O", 0.3143, 0.6546, 0.5896], ["O", 0.7915, 0.1299, 0.8112], ["Al", 0.3125, 0.316, 0.9502], ["Al", 0.1765, 0.6732, 0.6086], ["O", 0.8568, 0.6839, 0.9669], ["Ba", 0.8154, 0.5873, 0.766], ["O", 0.0303, 0.6915, 0.7253], ["O", 0.3448, 0.6586, 0.967], ["O", 0.3435, 0.1778, 0.5873], ["Ba", 0.1866, 0.7105, 0.6791], ["O", 0.196, 0.5508, 0.7276], ["Al", 0.2539, 0.4755, 0.702], ["O", 0.87, 0.4207, 0.9216], ["Al", 0.526, 0.7855, 0.6938], ["O", 0.8406, 0.1478, 0.59], ["Al", 0.4215, 0.0829, 0.9444], ["O", 0.8914, 0.9525, 0.6346], ["O", 0.3428, 0.1724, 0.9656], ["Al", 0.2175, 0.2665, 0.8077], ["O", 0.795, 0.5474, 0.8736], ["Ba", 0.9226, 0.2801, 0.7722], ["O", 0.0138, 0.5274, 0.5886], ["O", 0.8923, 0.8473, 0.7353], ["Al", 0.0255, 0.3421, 0.6497], ["Al", 0.1459, 0.6602, 0.7477], ["O", 0.5011, 0.031, 0.5878], ["O", 0.161, 0.8156, 0.5878], ["Al", 0.5011, 0.1876, 0.6015], ["Ba", 0.1923, 0.0558, 0.8809], ["O", 0.171, 0.3265, 0.9675], ["O", 0.1288, 0.2293, 0.7762], ["O", 0.6673, 0.8235, 0.5884], ["O", 0.0007, 0.9889, 0.967], ["Ba", 0.3814, 0.0304, 0.728], ["O", 0.9561, 0.8472, 0.9187], ["O", 0.839, 0.2645, 0.6519], ["O", 0.6733, 0.8615, 0.6718], ["O", 0.0201, 0.0256, 0.5871], ["Ba", 0.911, 0.9191, 0.8071], ["Ba", 0.567, 0.9711, 0.6353], ["Ba", 0.3441, 0.4862, 0.6287], ["O", 0.355, 0.7338, 0.9174], ["O", 0.6832, 0.3608, 0.9687], ["O", 0.4274, 0.6831, 0.8179], ["Ba", 0.8253, 0.9834, 0.9269], ["Al", 0.355, 0.8732, 0.8989], ["O", 0.5488, 0.9841, 0.8937], ["Ba", 0.5468, 0.9191, 0.7939], ["O", 0.4695, 0.9158, 0.6941]]}, "structure_after_r2scan": {"lattice_angstrom": [[9.228, 5.328, 0.0], [-9.228, 5.328, 0.0], [0.0, 0.0, 49.411]], "sites_fractional": [["Si", 0.003, 0.5064, 0.5559], ["Si", 0.1662, 0.8302, 0.5554], ["Si", 0.0004, 0.9992, 0.5548], ["Si", 0.1666, 0.3333, 0.548], ["Si", 0.3306, 0.6665, 0.5564], ["Si", 0.335, 0.1679, 0.5543], ["Si", 0.5055, 0.5015, 0.5548], ["Si", 0.6667, 0.8324, 0.5554], ["Si", 0.4994, 0.0032, 0.555], ["Si", 0.6687, 0.3339, 0.5539], ["Si", 0.8351, 0.6674, 0.5547], ["Si", 0.8326, 0.1595, 0.5572], ["C", 0.1684, 0.6663, 0.5415], ["C", 0.3317, 0.9998, 0.5419], ["C", 0.1678, 0.1669, 0.5416], ["C", 0.3357, 0.5011, 0.5429], ["C", 0.499, 0.8335, 0.5436], ["C", 0.5011, 0.3343, 0.5416], ["C", 0.6679, 0.6676, 0.5414], ["C", 0.8333, 0.998, 0.5421], ["C", 0.6704, 0.1666, 0.5424], ["C", 0.8351, 0.5006, 0.5421], ["C", 0.0016, 0.8339, 0.5422], ["C", 0.9981, 0.3329, 0.5437], ["Si", 0.1671, 0.6672, 0.5039], ["Si", 0.333, 0.9996, 0.504], ["Si", 0.1669, 0.1661, 0.5029], ["Si", 0.3343, 0.5008, 0.5033], ["Si", 0.4994, 0.8336, 0.5045], ["Si", 0.5007, 0.3337, 0.5037], ["Si", 0.6674, 0.6669, 0.5037], ["Si", 0.8324, 0.9989, 0.5041], ["Si", 0.6675, 0.1661, 0.5042], ["Si", 0.8339, 0.5005, 0.504], ["Si", 0.9998, 0.833, 0.5041], ["Si", 0.9986, 0.333, 0.5037], ["C", 0.1667, 0.5, 0.491], ["C", 0.3333, 0.8333, 0.491], ["C", 0.1667, 1.0, 0.491], ["C", 0.3333, 0.3333, 0.491], ["C", 0.5, 0.6667, 0.491], ["C", 0.5, 0.1667, 0.491], ["C", 0.6667, 0.5, 0.491], ["C", 0.8333, 0.8333, 0.491], ["C", 0.6667, 1.0, 0.491], ["C", 0.8333, 0.3333, 0.491], ["C", 0.0, 0.6667, 0.491], ["C", 0.0, 0.1667, 0.491], ["Si", 0.1667, 0.5, 0.4527], ["Si", 0.3333, 0.8333, 0.4527], ["Si", 0.1667, 1.0, 0.4527], ["Si", 0.3333, 0.3333, 0.4527], ["Si", 0.5, 0.6667, 0.4527], ["Si", 0.5, 0.1667, 0.4527], ["Si", 0.6667, 0.5, 0.4527], ["Si", 0.8333, 0.8333, 0.4527], ["Si", 0.6667, 1.0, 0.4527], ["Si", 0.8333, 0.3333, 0.4527], ["Si", 0.0, 0.6667, 0.4527], ["Si", 0.0, 0.1667, 0.4527], ["C", 0.1667, 0.6667, 0.4399], ["C", 0.3333, 0.0, 0.4399], ["C", 0.1667, 0.1667, 0.4399], ["C", 0.3333, 0.5, 0.4399], ["C", 0.5, 0.8333, 0.4399], ["C", 0.5, 0.3333, 0.4399], ["C", 0.6667, 0.6667, 0.4399], ["C", 0.8333, 0.0, 0.4399], ["C", 0.6667, 0.1667, 0.4399], ["C", 0.8333, 0.5, 0.4399], ["C", 0.0, 0.8333, 0.4399], ["C", 0.0, 0.3333, 0.4399], ["Si", 0.1667, 0.6667, 0.4017], ["Si", 0.3333, 0.0, 0.4017], ["Si", 0.1667, 0.1667, 0.4017], ["Si", 0.3333, 0.5, 0.4017], ["Si", 0.5, 0.8333, 0.4017], ["Si", 0.5, 0.3333, 0.4017], ["Si", 0.6667, 0.6667, 0.4017], ["Si", 0.8333, 0.0, 0.4017], ["Si", 0.6667, 0.1667, 0.4017], ["Si", 0.8333, 0.5, 0.4017], ["Si", 0.0, 0.8333, 0.4017], ["Si", 0.0, 0.3333, 0.4017], ["C", 1.0, 0.5, 0.3891], ["C", 0.1667, 0.8333, 0.3891], ["C", 0.0, 0.0, 0.3891], ["C", 0.1667, 0.3333, 0.3891], ["C", 0.3333, 0.6667, 0.3891], ["C", 0.3333, 0.1667, 0.3891], ["C", 0.5, 0.5, 0.3891], ["C", 0.6667, 0.8333, 0.3891], ["C", 0.5, 1.0, 0.3891], ["C", 0.6667, 0.3333, 0.3891], ["C", 0.8333, 0.6667, 0.3891], ["C", 0.8333, 0.1667, 0.3891], ["Si", 1.0, 0.5, 0.3508], ["Si", 0.1667, 0.8333, 0.3508], ["Si", 0.0, 0.0, 0.3508], ["Si", 0.1667, 0.3333, 0.3508], ["Si", 0.3333, 0.6667, 0.3508], ["Si", 0.3333, 0.1667, 0.3508], ["Si", 0.5, 0.5, 0.3508], ["Si", 0.6667, 0.8333, 0.3508], ["Si", 0.5, 1.0, 0.3508], ["Si", 0.6667, 0.3333, 0.3508], ["Si", 0.8333, 0.6667, 0.3508], ["Si", 0.8333, 0.1667, 0.3508], ["C", 0.1667, 0.6667, 0.338], ["C", 0.3333, 0.0, 0.338], ["C", 0.1667, 0.1667, 0.338], ["C", 0.3333, 0.5, 0.338], ["C", 0.5, 0.8333, 0.338], ["C", 0.5, 0.3333, 0.338], ["C", 0.6667, 0.6667, 0.338], ["C", 0.8333, 0.0, 0.338], ["C", 0.6667, 0.1667, 0.338], ["C", 0.8333, 0.5, 0.338], ["C", 0.0, 0.8333, 0.338], ["C", 0.0, 0.3333, 0.338], ["H", 0.1667, 0.6667, 0.3164], ["H", 0.3333, 0.0, 0.3164], ["H", 0.1667, 0.1667, 0.3164], ["H", 0.3333, 0.5, 0.3164], ["H", 0.5, 0.8333, 0.3164], ["H", 0.5, 0.3333, 0.3164], ["H", 0.6667, 0.6667, 0.3164], ["H", 0.8333, 0.0, 0.3164], ["H", 0.6667, 0.1667, 0.3164], ["H", 0.8333, 0.5, 0.3164], ["H", 0.0, 0.8333, 0.3164], ["H", 0.0, 0.3333, 0.3164], ["Si", 0.9996, 0.501, 0.0068], ["Si", 0.1644, 0.8359, 0.9997], ["Si", 0.9982, 0.9987, 0.9995], ["Si", 0.1693, 0.3321, 0.9997], ["Si", 0.3361, 0.6635, 0.9997], ["Si", 0.3344, 0.1643, 0.9997], ["Si", 0.497, 0.4965, 0.9991], ["Si", 0.6599, 0.8336, 0.9986], ["Si", 0.496, 0.998, 0.9999], ["Si", 0.6661, 0.3341, 0.0002], ["Si", 0.8362, 0.671, 0.9995], ["Si", 0.8265, 0.1677, 0.9972], ["C", 0.1681, 0.668, 0.0118], ["C", 0.3312, 0.999, 0.0129], ["C", 0.1668, 0.1649, 0.0123], ["C", 0.3325, 0.4977, 0.0133], ["C", 0.497, 0.833, 0.0131], ["C", 0.4994, 0.3322, 0.0126], ["C", 0.6652, 0.6664, 0.0111], ["C", 0.8309, 0.0023, 0.0107], ["C", 0.6646, 0.1665, 0.0124], ["C", 0.8329, 0.5018, 0.0131], ["C", 0.9991, 0.8341, 0.0136], ["C", 0.9985, 0.3316, 0.0112], ["Si", 0.1676, 0.6676, 0.0513], ["Si", 0.3327, 0.0003, 0.0508], ["Si", 0.1674, 0.1661, 0.0506], ["Si", 0.334, 0.4995, 0.0509], ["Si", 0.4998, 0.8332, 0.0508], ["Si", 0.4993, 0.3325, 0.0507], ["Si", 0.6662, 0.6669, 0.05], ["Si", 0.8321, 0.0002, 0.0499], ["Si", 0.6659, 0.1658, 0.0505], ["Si", 0.8328, 0.5006, 0.0517], ["Si", 0.9998, 0.834, 0.051], ["Si", 0.9995, 0.3321, 0.0511], ["C", 0.1667, 0.5, 0.0636], ["C", 0.3333, 0.8333, 0.0636], ["C", 0.1667, 1.0, 0.0636], ["C", 0.3333, 0.3333, 0.0636], ["C", 0.5, 0.6667, 0.0636], ["C", 0.5, 0.1667, 0.0636], ["C", 0.6667, 0.5, 0.0636], ["C", 0.8333, 0.8333, 0.0636], ["C", 0.6667, 1.0, 0.0636], ["C", 0.8333, 0.3333, 0.0636], ["C", 0.0, 0.6667, 0.0636], ["C", 0.0, 0.1667, 0.0636], ["Si", 0.1667, 0.5, 0.1019], ["Si", 0.3333, 0.8333, 0.1019], ["Si", 0.1667, 1.0, 0.1019], ["Si", 0.3333, 0.3333, 0.1019], ["Si", 0.5, 0.6667, 0.1019], ["Si", 0.5, 0.1667, 0.1019], ["Si", 0.6667, 0.5, 0.1019], ["Si", 0.8333, 0.8333, 0.1019], ["Si", 0.6667, 1.0, 0.1019], ["Si", 0.8333, 0.3333, 0.1019], ["Si", 0.0, 0.6667, 0.1019], ["Si", 0.0, 0.1667, 0.1019], ["C", 0.1667, 0.6667, 0.1147], ["C", 0.3333, 0.0, 0.1147], ["C", 0.1667, 0.1667, 0.1147], ["C", 0.3333, 0.5, 0.1147], ["C", 0.5, 0.8333, 0.1147], ["C", 0.5, 0.3333, 0.1147], ["C", 0.6667, 0.6667, 0.1147], ["C", 0.8333, 0.0, 0.1147], ["C", 0.6667, 0.1667, 0.1147], ["C", 0.8333, 0.5, 0.1147], ["C", 0.0, 0.8333, 0.1147], ["C", 0.0, 0.3333, 0.1147], ["Si", 0.1667, 0.6667, 0.1529], ["Si", 0.3333, 0.0, 0.1529], ["Si", 0.1667, 0.1667, 0.1529], ["Si", 0.3333, 0.5, 0.1529], ["Si", 0.5, 0.8333, 0.1529], ["Si", 0.5, 0.3333, 0.1529], ["Si", 0.6667, 0.6667, 0.1529], ["Si", 0.8333, 0.0, 0.1529], ["Si", 0.6667, 0.1667, 0.1529], ["Si", 0.8333, 0.5, 0.1529], ["Si", 0.0, 0.8333, 0.1529], ["Si", 0.0, 0.3333, 0.1529], ["C", 1.0, 0.5, 0.1655], ["C", 0.1667, 0.8333, 0.1655], ["C", 0.0, 0.0, 0.1655], ["C", 0.1667, 0.3333, 0.1655], ["C", 0.3333, 0.6667, 0.1655], ["C", 0.3333, 0.1667, 0.1655], ["C", 0.5, 0.5, 0.1655], ["C", 0.6667, 0.8333, 0.1655], ["C", 0.5, 1.0, 0.1655], ["C", 0.6667, 0.3333, 0.1655], ["C", 0.8333, 0.6667, 0.1655], ["C", 0.8333, 0.1667, 0.1655], ["Si", 1.0, 0.5, 0.2038], ["Si", 0.1667, 0.8333, 0.2038], ["Si", 0.0, 0.0, 0.2038], ["Si", 0.1667, 0.3333, 0.2038], ["Si", 0.3333, 0.6667, 0.2038], ["Si", 0.3333, 0.1667, 0.2038], ["Si", 0.5, 0.5, 0.2038], ["Si", 0.6667, 0.8333, 0.2038], ["Si", 0.5, 1.0, 0.2038], ["Si", 0.6667, 0.3333, 0.2038], ["Si", 0.8333, 0.6667, 0.2038], ["Si", 0.8333, 0.1667, 0.2038], ["C", 0.1667, 0.6667, 0.2166], ["C", 0.3333, 0.0, 0.2166], ["C", 0.1667, 0.1667, 0.2166], ["C", 0.3333, 0.5, 0.2166], ["C", 0.5, 0.8333, 0.2166], ["C", 0.5, 0.3333, 0.2166], ["C", 0.6667, 0.6667, 0.2166], ["C", 0.8333, 0.0, 0.2166], ["C", 0.6667, 0.1667, 0.2166], ["C", 0.8333, 0.5, 0.2166], ["C", 0.0, 0.8333, 0.2166], ["C", 0.0, 0.3333, 0.2166], ["H", 0.1667, 0.6667, 0.2382], ["H", 0.3333, 0.0, 0.2382], ["H", 0.1667, 0.1667, 0.2382], ["H", 0.3333, 0.5, 0.2382], ["H", 0.5, 0.8333, 0.2382], ["H", 0.5, 0.3333, 0.2382], ["H", 0.6667, 0.6667, 0.2382], ["H", 0.8333, 0.0, 0.2382], ["H", 0.6667, 0.1667, 0.2382], ["H", 0.8333, 0.5, 0.2382], ["H", 0.0, 0.8333, 0.2382], ["H", 0.0, 0.3333, 0.2382], ["Ba", 0.1765, 0.987, 0.6282], ["Al", 0.3894, 0.462, 0.8258], ["O", 0.3064, 0.9535, 0.918], ["O", 0.6552, 0.3261, 0.5869], ["Ba", 0.5856, 0.2769, 0.8309], ["Ba", 0.527, 0.7193, 0.8709], ["O", 0.4961, 0.1768, 0.636], ["O", 0.158, 0.8413, 0.9671], ["Ba", 0.8152, 0.4567, 0.6271], ["Ba", 0.1324, 0.591, 0.8319], ["O", 0.1276, 0.0582, 0.8259], ["O", 0.6713, 0.6444, 0.6366], ["Ba", 0.7277, 0.153, 0.6967], ["O", 0.1067, 0.5178, 0.636], ["Al", 0.7328, 0.849, 0.7413], ["O", 0.6452, 0.3077, 0.7259], ["O", 0.2583, 0.7818, 0.8684], ["Al", 0.5649, 0.123, 0.8894], ["Al", 0.0083, 0.8378, 0.9509], ["O", 0.5837, 0.7135, 0.7222], ["O", 0.8742, 0.7381, 0.6804], ["O", 0.1464, 0.9471, 0.705], ["O", 0.193, 0.3489, 0.8294], ["Al", 0.9416, 0.0861, 0.611], ["O", 0.3877, 0.3404, 0.8001], ["O", 0.3042, 0.3344, 0.9172], ["Ba", 0.5888, 0.4686, 0.6979], ["O", 0.4419, 0.1348, 0.8685], ["O", 0.1078, 0.347, 0.6809], ["O", 0.6368, 0.8334, 0.9661], ["O", 0.0831, 0.2428, 0.6264], ["Al", 0.7869, 0.8023, 0.6574], ["O", 0.026, 0.5193, 0.7731], ["Al", 0.7407, 0.2717, 0.9439], ["O", 0.2991, 0.7874, 0.7607], ["O", 0.8024, 0.033, 0.7326], ["Ba", 0.3994, 0.5511, 0.7625], ["O", 0.338, 0.3726, 0.7168], ["O", 0.5401, 0.5001, 0.8467], ["O", 0.5184, 0.5192, 0.5879], ["Al", 0.8559, 0.4061, 0.8841], ["O", 0.2664, 0.8027, 0.6338], ["Al", 0.9778, 0.7915, 0.7115], ["O", 0.5762, 0.183, 0.9248], ["Ba", 0.0856, 0.1322, 0.7241], ["O", 0.4865, 0.0016, 0.9675], ["Ba", 0.6955, 0.5457, 0.9231], ["Ba", 0.9168, 0.1719, 0.8484], ["Al", 0.7389, 0.6062, 0.8466], ["O", 0.3854, 0.6011, 0.6791], ["O", 0.8199, 0.186, 0.9639], ["O", 0.4796, 0.4751, 0.9662], ["Ba", 0.1449, 0.4548, 0.9198], ["O", 0.666, 0.8075, 0.7745], ["O", 0.0175, 0.4248, 0.8718], ["Al", 0.4833, 0.7227, 0.9428], ["O", 0.7832, 0.7887, 0.8508], ["O", 0.6065, 0.7168, 0.9199], ["Al", 0.6787, 0.6734, 0.602], ["O", 0.8236, 0.6641, 0.5876], ["O", 0.7342, 0.228, 0.8742], ["O", 0.8033, 0.5828, 0.8149], ["O", 0.3147, 0.6511, 0.5894], ["O", 0.7401, 0.1364, 0.8112], ["Al", 0.3255, 0.3224, 0.9505], ["Al", 0.1751, 0.6662, 0.6083], ["O", 0.8581, 0.6805, 0.9669], ["Ba", 0.8022, 0.5325, 0.7632], ["O", 0.0248, 0.6662, 0.7255], ["O", 0.3424, 0.6529, 0.9675], ["O", 0.343, 0.1747, 0.5874], ["Ba", 0.1836, 0.6954, 0.6795], ["O", 0.2063, 0.5432, 0.7263], ["Al", 0.258, 0.4616, 0.701], ["O", 0.8621, 0.3973, 0.9207], ["Al", 0.5236, 0.7683, 0.6938], ["O", 0.8396, 0.1432, 0.5899], ["Al", 0.4107, 0.0648, 0.9437], ["O", 0.891, 0.9458, 0.635], ["O", 0.3444, 0.1695, 0.965], ["Al", 0.1961, 0.2156, 0.8065], ["O", 0.7891, 0.5175, 0.872], ["Ba", 0.8945, 0.2373, 0.771], ["O", 0.0125, 0.5239, 0.5884], ["O", 0.8766, 0.8093, 0.7381], ["Al", 0.025, 0.3344, 0.6491], ["Al", 0.1414, 0.634, 0.7477], ["O", 0.4988, 0.0263, 0.5876], ["O", 0.1616, 0.812, 0.5878], ["Al", 0.4992, 0.1816, 0.6017], ["Ba", 0.1712, 0.9867, 0.8755], ["O", 0.1768, 0.3236, 0.9671], ["O", 0.0925, 0.1768, 0.7766], ["O", 0.6661, 0.8202, 0.5886], ["O", 0.9961, 0.9841, 0.9668], ["Ba", 0.3767, 0.0089, 0.7306], ["O", 0.9584, 0.8407, 0.9183], ["O", 0.8391, 0.2601, 0.6516], ["O", 0.6706, 0.8544, 0.6718], ["O", 0.0174, 0.0187, 0.5871], ["Ba", 0.9032, 0.8637, 0.8029], ["Ba", 0.5541, 0.9492, 0.6337], ["Ba", 0.3429, 0.4775, 0.6288], ["O", 0.3553, 0.7046, 0.9174], ["O", 0.6826, 0.3517, 0.9678], ["O", 0.4015, 0.6289, 0.8176], ["Ba", 0.8169, 0.9703, 0.9262], ["Al", 0.3522, 0.8421, 0.8989], ["O", 0.5449, 0.9509, 0.8928], ["Ba", 0.5149, 0.8848, 0.7992], ["O", 0.46, 0.8926, 0.6954]]}, "definitions": "The barrier for holes is the channel's valence edge less the insulator's, and that for electrons is the insulator's conduction edge less the channel's. By our own rule, the glass's valence edge passes over one filled level for every 20 anions, which in oxides usually puts it 0.2 to 0.7 eV under the highest, and with nitrogen can put it further. Its conduction edge passes over up to as many empty levels that are spread over fewer than ten atoms.", "run_times": ["r²SCAN and HSE06 on the channel's crystal (8 atoms): 8 s on 16 vCPUs (Intel Xeon).", "melt, quench and vibrations of the glass with PET-MAD, 6 runs (108 atoms): 2,791 to 3,076 s each on 4 vCPUs (AMD EPYC).", "r²SCAN relaxation of the glass in the DFT code, 6 runs (108 atoms): 156 to 1,293 s each on 16 vCPUs (AMD EPYC, Intel Xeon).", "levels of the glass in the DFT code, once with HSE06 and twice with dielectric-dependent PBE0, 6 runs (108 atoms): 213 to 535 s each on 16 vCPUs (AMD EPYC, Intel Xeon).", "melt and quench of the insulator on the channel with PET-MAD, 10 runs (279 atoms): 1,095 to 4,038 s each on 16 vCPUs (AMD EPYC, Intel Xeon).", "r²SCAN relaxation of the stack in the DFT code, 10 runs (375 atoms): 244 to 581 s each on 16 vCPUs (AMD EPYC, Intel Xeon)."]}